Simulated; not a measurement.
{"fragment": "CH3O", "formula": "CH3O", "covered_by": "(MeCp)*, 3 in the cell, or 1.9 a nm²", "abbreviations": {"MeCp": "methylcyclopentadienyl, C6H7"}, "face": "Rh(111)", "about": "Part of a network of reactions for the thermal atomic layer deposition of Rh on itself. The slab was cut from the crystal at rev-vdW-DF2's lattice (a = 3.811 Å), and is 6.6 Å thick, with its lowest 50% of atoms held. In rev-vdW-DF2's tests of this slab with Cl, CO and an adatom, a finer k-mesh than the energies' moved an energy of adsorption by up to 0.01 eV (0.6%), a wider cell (where the site was the same) by 0.04 eV (2.1%), and more held layers by 0.06 eV (3.0%), where the percentages are of those energies' mean size. The clean slab has no moment in rev-vdW-DF2, but r²SCAN+rVV10 has a magnetic state that is 3 meV an atom lower, which isn't used.", "method": "Plane-wave PAW DFT in our DFT code. rev-vdW-DF2 made the structures and vibrations, from starts that learned potentials proposed, and r²SCAN+rVV10, optB88-vdW and RPBE are single points on those structures. optB88-vdW is close kin to rev-vdW-DF2, so their agreement shows little. RPBE has no dispersion, so it binds large fragments too weakly, to the slab and to each other. A star marks what is adsorbed. Energies are electronic, with no zero-point energy unless they say so. PET-MAD ran with D3 dispersion. The slab is Rh100, with its lowest 50 atoms held, in a cell of 1.57 nm² by 25 Å, with a dipole correction. Its k-mesh is 2×2 shifted for structures and 3×3 for energies, which are extrapolated from a Gaussian smearing of 0.2 eV. Each energy had a search for lower electronic states. rev-vdW-DF2's also tested for a magnet, and the other methods have spin only where it found one. In a bond or a structure the slab's atoms are marked (s) and the layer's (l), and z is from the slab's highest atom under the layer alone. Atoms count as bonded within 1.22 times the sum of their covalent radii plus 0.1 Å, and hollows of different stacking aren't told apart. Wavenumbers are with the slab held still, so by the reduced mass the stretch of a bond to one of its atoms is too low, by up to about half where that atom is much the lighter. The layer is held still too, so the stretch of a heavy atom's bond to one of its light atoms can be several times too low. The layer's copies are spectators, and whatever the equation names is added to them. Every structure has that same count, which stay whole on the slab but are arranged anew, and its energy is taken against the layer alone, as its own search arranged it, which needn't be the lowest way. What is added can squeeze the spectators into the rest of a small cell, which can cost more than on a wide face at this coverage. Only a metal atom that is added, bare or in a complex, may bond to spectators, and not if one of its ligands is their like. Any other bond to one counts as another species, and so as another step. Whether such a layer would form, or last at a process's temperature, isn't tested here.", "the_layer_alone_in_rev-vdW-DF2": {"copies_by_their_bonds": {"C to 1 Rh (×5)": 3}}, "known_errors": ["Against 9 binding energies of H, O and small molecules on Ru, Rh and Ir, derived from measurements, the mean absolute error was 0.33 eV (29% of the mean size) in rev-vdW-DF2, 0.49 (43%) in r²SCAN+rVV10, 0.33 (29%) in optB88-vdW and 0.29 (25%) in RPBE. In rev-vdW-DF2, all of them were too strong. RPBE's error is mostly that of NH₃ and two alkanes, which it binds too weakly or not at all. In rev-vdW-DF2, 7 differences between them of over 0.2 eV (0.61 on average) were 25% off, and 100% had the right sign. So rev-vdW-DF2 missed our pass mark (0.2 eV and 25%, with differences under 50% off and 85% right in sign). Trends between faces are barely tested. No measured case had a halogen, a precursor or a large ligand, or was on Mo or a compound.", "That check is of clean faces. Among spectators only two values were checked, water's binding among O on Ru and CO's barrier to burning among O on Rh (with 0.44 of a layer, against the measured 0.5), and the mean absolute error was 0.18 eV (20% of the mean size) in rev-vdW-DF2, 0.33 (37%) in r²SCAN+rVV10, 0.18 (21%) in optB88-vdW and 0.27 (30%) in RPBE. These are too few for a pass.", "A lower arrangement may exist. A fragment that is no step's reactant has seldom had such a start.", "Of 161 random states and tops on covered faces, a search twice as long from another seed found one lower by over 0.1 eV for 29 (18%), by 1.12 eV at most, and only a higher one for 25. It found one for 1 of the 2 that had none.", "In 14 random cases with no spin in the narrower cells, VASP's r²SCAN+rVV10 gave the saddles' heights over their two ends within 0.008 eV of this program's on average (1.0% of their mean size), and 0.04 eV at worst."], "search": "The learned potential PET-MAD relaxed 73 starts, and then 32 changes to the lowest. Some were set aside, as a spectator broke up (3 starts); it bonded to a spectator (2 starts); it broke up (1 start). Another learned potential relaxed the lowest again. DFT relaxed 4 of the proposed structures.", "reaction": "CH4(g) + H2O(g) → CH3O* + 1.5 H2(g)", "its_energy_eV": {"covered": {"rev-vdW-DF2": 1.0, "r²SCAN+rVV10": 0.98, "optB88-vdW": 0.88, "RPBE": 1.85, "range": "0.97 eV, 82% of their mean size (0.12 eV without RPBE)", "signs": "agree"}, "clean": {"rev-vdW-DF2": 0.84, "r²SCAN+rVV10": 0.79, "optB88-vdW": 0.76, "RPBE": 1.68}}, "rise_from_the_clean_face_eV": {"rev-vdW-DF2": 0.16, "r²SCAN+rVV10": 0.18, "optB88-vdW": 0.12, "RPBE": 0.18, "range": "0.06 eV, 38% of their mean size (0.06 eV without RPBE)", "signs": "agree"}, "in_rev-vdW-DF2": {"bonded": "O to 3 Rh", "bonded_on_the_clean_face": "O to 3 Rh", "bonds_to_the_slab_Å": {"O5–Rh(s)": [2.13, 2.17, 2.23]}, "own_bonds_Å": {"C1–H2": 1.1, "C1–H3": 1.1, "C1–H4": 1.1, "C1–O5": 1.42}, "bader_charge_e": -0.46, "bader_charges_e": {"C1": 0.5, "H2": 0.02, "H3": 0.01, "H4": 0.01, "O5": -1.0}, "work_function_eV": {"the_layer_alone": 3.85, "with_it": 3.71}, "wavenumbers_cm-1": "72 116 148 252 286 308 992 1115 1117 1394 1421 1426 2893 2960 2968", "to_the_nearest_spectators_Å": ["H4–H(l) 2.27", "H3–H(l) 2.68", "H3–H(l) 2.73"], "structure_Å": "C1 0.00 0.00 2.70; H2 0.94 -0.53 2.93; H3 0.07 1.04 3.07; H4 -0.84 -0.51 3.21; O5 -0.23 0.00 1.30; Rh(s) -0.28 -1.58 -0.18; Rh(s) -1.64 0.83 -0.21; Rh(s) 1.07 0.80 -0.19; H(l) -2.59 -1.72 2.42; H(l) -1.67 2.98 2.44; H(l) 2.05 2.81 2.43"}, "notes": ["Some of the clean face's values are from a cell of another width."], "run_times": ["a search for a fragment's layers with the learned potential PET-MAD (191 atoms): 3,828 s on 16 vCPUs (AMD EPYC).", "anneals by molecular dynamics, and relaxations with a learned potential, and not DFT (139 atoms): 109 s on one shared H100.", "relaxations with a learned potential, and not DFT, 2 runs (139 to 144 atoms): 1 to 2 s each on one shared H100.", "rev-vdW-DF2 relaxation of a slab in our DFT code, 8 runs (139 to 144 atoms): 192 to 694 s each on 16 vCPUs (AMD EPYC, Intel Xeon).", "a run of our DFT code that needed more memory (139 atoms): 1,418 s on 16 vCPUs (AMD EPYC).", "rev-vdW-DF2 single point on a slab in our DFT code, with a search for lower electronic states (139 atoms): 635 s on 32 vCPUs (AMD EPYC).", "a search for a fragment's poses with the learned potential PET-MAD (105 atoms): 378 s on 16 vCPUs (Intel Xeon).", "a search for a fragment's poses among spectators with the learned potential PET-MAD (144 atoms): 770 s on 16 vCPUs (Intel Xeon).", "rev-vdW-DF2 single point on a slab in our DFT code, with a search for lower electronic states, 3 runs (139 to 144 atoms): 92 to 1,276 s each on 16 vCPUs (AMD EPYC, Intel Xeon).", "r²SCAN+rVV10 single point on a slab in our DFT code, with a search for lower electronic states, 2 runs (139 to 144 atoms): 388 to 1,041 s each on 16 vCPUs (AMD EPYC, Intel Xeon).", "optB88-vdW single point on a slab in our DFT code, with a search for lower electronic states, 2 runs (139 to 144 atoms): 176 to 456 s each on 16 vCPUs (Intel Xeon).", "RPBE single point on a slab in our DFT code, with a search for lower electronic states, 2 runs (139 to 144 atoms): 117 to 121 s each on 16 vCPUs (AMD EPYC, Intel Xeon).", "rev-vdW-DF2 force constants of an adsorbate by finite differences in our DFT code (144 atoms): 1,158 s on 16 vCPUs (AMD EPYC)."]}